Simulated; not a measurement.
{"formula": "K6H2ICl3", "space_group": "C2/m", "property": "refractive index and optical absorption", "method": {"name": "r²SCAN+rVV10 by independent particles, moved to HSE06's gap, without excitons, local fields, phonons or spin–orbit coupling", "program": "dft", "known_error": "In our tests on 54 crystals with direct gaps over 1.2 eV, it missed the refractive index measured below the gap by 3% on average, while Abbe numbers were about a quarter too high, and absorption near the edge was often only half the measured."}, "notes": ["If p, d or f levels of I form a band edge, spin–orbit coupling mixes them, which can brighten a weak or forbidden transition, though not one that parity forbids, and can shrink the spread between polarisations.", "The onsets rest on HSE06's gap, which is too narrow in such halides, and leave out excitons, which lower a real edge and so take back part of that error. In our tests on five, that gap lay from 1.5 eV under the measured edge of absorption to 0.3 above it.", "Coordinates of k are in the reciprocal axes of the conventional cell.", "The remaining notes are on the crystal's structure and ground state.", "The gap in r²SCAN+rVV10 is typically 20 to 30% too narrow, by our tests."], "values": {"refractive_index_at_long_wavelengths": 1.59, "electronic_permittivity": 2.54, "refractive_index_at_589_nm": 1.62, "birefringence_at_long_wavelengths": 0.006, "birefringence_at_589_nm": 0.008, "abbe_number": 28, "onset_of_direct_absorption_at_1_per_μm_eV": 5.04, "onset_above_band_gap_eV": 0.35, "onset_of_direct_absorption_at_10_per_μm_eV": 5.13, "direct_absorption_at_589_nm_per_μm": 0, "efficiency_of_an_ideal_solar_cell_0.5_μm_thick_by_direct_absorption_percent": 0.0}, "structure": {"cell": {"a": 19.237, "b": 4.437, "c": 8.91, "beta": 103.45}, "sites": [["K", "4i", 0.172, 0, 0.5743], ["K", "4i", 0.1763, 0, 0.0994], ["K", "4i", 0.4915, 0, 0.7216], ["H", "4i", 0.3274, 0, 0.6551], ["I", "2a", 0, 0, 0], ["Cl", "2c", 0, 0, 0.5], ["Cl", "4i", 0.3375, 0, 0.1726]], "relaxed_in": "r²SCAN+rVV10", "starting_structure": "a calculated one from the Alexandria database"}, "ground_state": {"method": "r²SCAN+rVV10", "program": "dft", "energy_above_hull_meV_per_atom": 50, "magnetic_order": "none"}, "notes_on_the_results": {"notes": ["Every transition is moved up by 0.64 eV, which makes the least direct gap 4.78 eV, as in HSE06. The band gap in HSE06 is 4.69 eV, and without phonons nothing is absorbed between the two.", "The transition across r²SCAN+rVV10's least direct gap, at the zone-boundary point k = (1, 0, −0.5), is forbidden or nearly so: its Kane energy 2|p|²/m is under 0.01 eV. The first transition at that point whose mean Kane energy is 1 eV or more lies 0.38 eV higher.", "Some polarisation reaches 1 per μm at 4.99 eV, and at 5.12 eV all of them do, a spread of 0.13 eV. The first polarisation lies at 47° from c and the last at 26° from c, 73° apart.", "Up to 12 eV, the mean ε₂, smoothed by 0.1 eV, has peaks of 2.2 at 5.6 eV, 2.8 at 8.5 eV and 2.6 at 9.9 eV."]}, "run_times": {"this_property": ["HSE06 single point with band energies (12 atoms, 15 k-points, bands at 8 k-points): 22 s on 16 vCPUs (Intel Xeon).", "r²SCAN+rVV10 single point with independent-particle optics (12 atoms, 60 k-points, 30-point k-mesh for the optics, 112 bands, k·p interpolation between the k-points): 64 s on 4 vCPUs (Intel Xeon).", "r²SCAN+rVV10 single point with independent-particle optics (12 atoms, 60 k-points, 1 k-point for the optics, 32 empty bands): 46 s on 4 vCPUs (Intel Xeon).", "Together these used 13 vCPU-minutes."]}}